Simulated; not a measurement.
{"series": "Binding of I⁻, to give M(III) with 1 × iodide, at a net charge of +2", "what_changes": "the element M", "about": "These values are gathered from the members' own records, and the series may have further members that aren't given here. A pair of members is compared in the methods that have both. The methods disagree on it if two put it in opposite orders, each by more than any stated margin, and it's otherwise too close to tell if one is within that margin. Signs are counted likewise. A percentage is null where the mean size is within the margin. Agreement between methods doesn't show that they're right.", "quantities": [{"quantity": "log₁₀ K of binding, with 12 outer waters", "methods_and_checks": ["Single points in def2-TZVPD and SMD water, with any CCSD(T) in a local approximation (DLPNO) and near its basis limit, on B3LYP-D4's structures and vibrations of the lowest forms that a learned potential proposed, at 25 °C. Any CCSD(T) has ωB97M-V's outer waters. All methods share their arrangements, which scatter by about 6 kJ/mol a solute, so small differences between members may be chance. Against 553 binding constants that were measured, or follow from measured constants, ωB97M-V's values with 12 outer waters were 2.5 powers of ten off on average (50% of their mean size), with a mean error of +1.8. The other methods' average misses were: PBE0-D3(BJ) 3.3, r²SCAN-D4 2.9, CCSD(T) 2.5 (on 131). Between like-charged cases that differ only in the ion or the ligand, the 2741 changes were off by 67% of their measured mean size, and 92% of the 1754 of a power of ten or more had the right sign. Within one oxidation state, the 2708 changes were off by 67% of their measured mean size, and 92% of the 1736 of a power of ten or more had the right sign. The check of ωB97M-V, whose marks were 2 powers of ten, 50% and 85%, was missed."], "members": [{"member": "Cr", "note": "[Cr(H₂O)₆]³⁺ + I⁻ ⇌ [CrI(H₂O)₅]²⁺ + H₂O.", "ωB97M-V": -4.8, "PBE0-D3(BJ)": -4.2, "r²SCAN-D4": -4.1}, {"member": "Fe", "note": "[Fe(H₂O)₆]³⁺ + I⁻ ⇌ [FeI(H₂O)₅]²⁺ + H₂O.", "ωB97M-V": -3.3, "PBE0-D3(BJ)": -1.6, "r²SCAN-D4": -0.7}, {"member": "Ga", "note": "[Ga(H₂O)₆]³⁺ + I⁻ ⇌ [GaI(H₂O)₅]²⁺ + H₂O.", "ωB97M-V": -6.4, "PBE0-D3(BJ)": -6.2, "r²SCAN-D4": -6.5, "CCSD(T)": -4.8}, {"member": "Ru", "note": "[Ru(H₂O)₆]³⁺ + I⁻ ⇌ [RuI(H₂O)₅]²⁺ + H₂O.", "ωB97M-V": 2.3, "PBE0-D3(BJ)": 3.0, "r²SCAN-D4": 3.1}, {"member": "In", "note": "[In(H₂O)₆]³⁺ + I⁻ ⇌ [InI(H₂O)₅]²⁺ + H₂O.", "ωB97M-V": 2.4, "PBE0-D3(BJ)": 2.3, "r²SCAN-D4": 2.2, "CCSD(T)": 3.8}], "agreement": {"margin": 0.5, "all methods": {"on_each_member's_sign": {"agree": 5, "disagree": 0}, "on_each_pair's_order": {"agree": 9, "disagree": 0, "too_close_to_tell": 1}}, "PBE0-D3(BJ) against ωB97M-V": {"on_each_member's_sign": {"agree": 5, "disagree": 0}, "on_each_pair's_order": {"agree": 9, "disagree": 0, "too_close_to_tell": 1}, "mean_difference": 0.62, "mean_absolute_difference_as_percent_of_the_mean_size": 17.2, "mean_absolute_difference_in_changes_between_members_as_percent_of_their_mean_size": 16.6}, "r²SCAN-D4 against ωB97M-V": {"on_each_member's_sign": {"agree": 5, "disagree": 0}, "on_each_pair's_order": {"agree": 9, "disagree": 0, "too_close_to_tell": 1}, "mean_difference": 0.76, "mean_absolute_difference_as_percent_of_the_mean_size": 22.9, "mean_absolute_difference_in_changes_between_members_as_percent_of_their_mean_size": 26.3}, "CCSD(T) against ωB97M-V": {"on_each_member's_sign": {"agree": 2, "disagree": 0}, "on_each_pair's_order": {"agree": 1, "disagree": 0}, "mean_difference": 1.5, "mean_absolute_difference_as_percent_of_the_mean_size": 34.1, "mean_absolute_difference_in_changes_between_members_as_percent_of_their_mean_size": 2.3}}}, {"quantity": "log₁₀ K of binding, with no outer waters", "methods_and_checks": ["Single points in def2-TZVPD and SMD water, with any CCSD(T) in a local approximation (DLPNO) and near its basis limit, on B3LYP-D4's structures and vibrations of the lowest forms that a learned potential proposed, at 25 °C. Each species' form was chosen by ωB97M-V, allowing for outer waters, and so needn't be its lowest without them, or in another method. Against 553 binding constants that were measured, or follow from measured constants, ωB97M-V's values with no outer waters were 9.3 powers of ten off on average (185% of their mean size), with a mean error of +9.3. The other methods' average misses were: PBE0-D3(BJ) 10.0, r²SCAN-D4 10.1, LC-ωPBE-D3(BJ) 10.4, CCSD(T) 9.1 (on 188). Between like-charged cases that differ only in the ion or the ligand, the 2741 changes were off by 121% of their measured mean size, and 93% of the 1754 of a power of ten or more had the right sign. Within one oxidation state, the 2708 changes were off by 120% of their measured mean size, and 93% of the 1736 of a power of ten or more had the right sign. The check of ωB97M-V, whose marks were 2 powers of ten, 50% and 85%, was missed."], "members": [{"member": "Cr", "note": "[Cr(H₂O)₆]³⁺ + I⁻ ⇌ [CrI(H₂O)₅]²⁺ + H₂O.", "ωB97M-V": 3.4, "PBE0-D3(BJ)": 5.1, "r²SCAN-D4": 4.7, "LC-ωPBE-D3(BJ)": 4.7}, {"member": "Fe", "note": "[Fe(H₂O)₆]³⁺ + I⁻ ⇌ [FeI(H₂O)₅]²⁺ + H₂O.", "ωB97M-V": 6.7, "PBE0-D3(BJ)": 9.2, "r²SCAN-D4": 10.6, "LC-ωPBE-D3(BJ)": 8.0}, {"member": "Ga", "note": "[Ga(H₂O)₆]³⁺ + I⁻ ⇌ [GaI(H₂O)₅]²⁺ + H₂O.", "ωB97M-V": 4.6, "PBE0-D3(BJ)": 5.8, "r²SCAN-D4": 4.7, "LC-ωPBE-D3(BJ)": 5.3, "CCSD(T)": 6.2}, {"member": "Ru", "note": "[Ru(H₂O)₆]³⁺ + I⁻ ⇌ [RuI(H₂O)₅]²⁺ + H₂O.", "ωB97M-V": 9.3, "PBE0-D3(BJ)": 11.3, "r²SCAN-D4": 11.4, "LC-ωPBE-D3(BJ)": 9.7}, {"member": "In", "note": "[In(H₂O)₆]³⁺ + I⁻ ⇌ [InI(H₂O)₅]²⁺ + H₂O.", "ωB97M-V": 8.4, "PBE0-D3(BJ)": 9.7, "r²SCAN-D4": 9.1, "LC-ωPBE-D3(BJ)": 8.7, "CCSD(T)": 9.7}], "agreement": {"margin": 0.5, "all methods": {"on_each_member's_sign": {"agree": 5, "disagree": 0}, "on_each_pair's_order": {"agree": 8, "disagree": 1, "too_close_to_tell": 1}}, "PBE0-D3(BJ) against ωB97M-V": {"on_each_member's_sign": {"agree": 5, "disagree": 0}, "on_each_pair's_order": {"agree": 9, "disagree": 0, "too_close_to_tell": 1}, "mean_difference": 1.74, "mean_absolute_difference_as_percent_of_the_mean_size": 26.9, "mean_absolute_difference_in_changes_between_members_as_percent_of_their_mean_size": 21.2}, "r²SCAN-D4 against ωB97M-V": {"on_each_member's_sign": {"agree": 5, "disagree": 0}, "on_each_pair's_order": {"agree": 8, "disagree": 1, "too_close_to_tell": 1}, "mean_difference": 1.62, "mean_absolute_difference_as_percent_of_the_mean_size": 25.0, "mean_absolute_difference_in_changes_between_members_as_percent_of_their_mean_size": 57.7}, "LC-ωPBE-D3(BJ) against ωB97M-V": {"on_each_member's_sign": {"agree": 5, "disagree": 0}, "on_each_pair's_order": {"agree": 10, "disagree": 0}, "mean_difference": 0.8, "mean_absolute_difference_as_percent_of_the_mean_size": 12.3, "mean_absolute_difference_in_changes_between_members_as_percent_of_their_mean_size": 18.6}, "CCSD(T) against ωB97M-V": {"on_each_member's_sign": {"agree": 2, "disagree": 0}, "on_each_pair's_order": {"agree": 1, "disagree": 0}, "mean_difference": 1.45, "mean_absolute_difference_as_percent_of_the_mean_size": 22.3, "mean_absolute_difference_in_changes_between_members_as_percent_of_their_mean_size": 7.9}}}, {"quantity": "the product's shortest bond from the centre to that ligand, in Å", "methods_and_checks": ["B3LYP-D4 in C-PCM water, with no outer waters. Each species' form was chosen by ωB97M-V, allowing for outer waters, and so needn't be its lowest without them, or in another method."], "members": [{"member": "Cr", "note": "In [CrI(H₂O)₅]²⁺.", "B3LYP-D4": 2.688}, {"member": "Fe", "note": "In [FeI(H₂O)₅]²⁺.", "B3LYP-D4": 2.598}, {"member": "Ga", "note": "In [GaI(H₂O)₅]²⁺.", "B3LYP-D4": 2.617}, {"member": "Ru", "note": "In [RuI(H₂O)₅]²⁺.", "B3LYP-D4": 2.655}, {"member": "In", "note": "In [InI(H₂O)₅]²⁺.", "B3LYP-D4": 2.739}]}]}